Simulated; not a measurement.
{"formula": "MoSe2", "space_group": "P6_3/mmc", "property": "relaxed structure and ground state", "method": {"name": "revPBE", "program": "dft", "in_general": "The crystal is relaxed with density functional theory in a plane-wave PAW code, using revPBE, a GGA functional, with spin. DFT starts from a learned potential's guess (PET-MAD or PET-OMat) where that lies near the starting structure, and from the starting structure too where the guess goes far. A few collinear magnetic orders are tried wherever a moment survives, and the relaxation keeps the starting symmetry unless such an order lowers it. All this is at 0 K, for perfectly ordered crystals, without zero-point energy, spin–orbit coupling, a Hubbard U or long-range dispersion forces."}, "caution": "Some of these results are doubtful; see the notes after them.", "values": {"volume_Å3_per_atom": 30.93, "density_g_per_cm3": 4.54, "formation_energy_eV_per_atom": -0.639, "band_gap_eV": 1.39, "least_direct_gap_eV": 1.39, "magnetic_order": "none"}, "structure": {"cell": {"a": 3.342, "c": 19.193}, "sites": [["Mo", "2c", "1/3", "2/3", 0.25], ["Se", "4f", "1/3", "2/3", 0.663]], "relaxed_in": "revPBE", "starting_structure": "a calculated one from the Materials Project", "before_relaxation": {"space_group": "P6_3/mmc", "cell": {"a": 3.322, "c": 13.543}, "sites": [["Mo", "2c", "1/3", "2/3", 0.25], ["Se", "4f", "1/3", "2/3", 0.6278]]}}, "measured": ["Measured at an unlisted temperature: a = 3.288 Å and c = 12.900 Å (James and Lavik, Acta Crystallographica 16, 1183, 1963; COD 2310945). The relaxed volume is 53.7% larger. Only the cell is compared, since that entry's coordinates are uncertain."], "notes_on_the_results": {"notes": ["Relaxed MoSe₂: space group P6_3/mmc, 6 atoms in the primitive cell, 30.93 Å³ per atom, 4.54 g/cm³", "Neighbours: Mo has 6 Se at 2.55 Å and 6 Mo at 3.34 Å [MoSe₆ trigonal prism]. Se has 3 Mo at 2.55 Å.", "The strongest bonds, judged by their lengths, form layers, and the shortest contact between those is Se–Se at 6.55 Å.", "DFT ends in this structure from a learned potential's guess, which lay near the starting structure.", "Formation energy: −0.639 eV per atom, from bcc Mo (space group Im-3m) and trigonal Se (space group P3_121).", "Magnetism: no moments survive from a start with parallel spins.", "Band gap (revPBE): 1.39 eV, direct, at K."], "on_the_method": {"caveats": ["Its layers, chains or molecules are all but unbound in this functional, so its volume probably depends on where the relaxation stopped."]}}, "run_times": {"this_calculation": ["revPBE single point (6 atoms, 98 k-points, spin-polarised): 4 s on 4 vCPUs (Intel Xeon).", "revPBE relaxation, 3 runs (6 atoms): from 16 s (98 k-points, 2 steps) to 2.7 min (98 k-points, 24 steps) on 4 vCPUs (Intel Xeon), summing to 5.5 min.", "revPBE single point with band energies, 2 runs (6 atoms, 98 k-points): 4 s (bands at 3 k-points) and 10 s (bands at 53 k-points) on 4 vCPUs (Intel Xeon).", "Together these used 23 vCPU-minutes."]}}